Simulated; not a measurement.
{"subject": "Diffusion of one Al adatom at a B step (with a triangular microfacet) of Al(111)", "series": ["Adatoms at a B step (with a triangular microfacet) of Al(111), in which the adatom changes", "Al adatoms at a B step (with a triangular microfacet) of metals' close-packed faces, in which the substrate's metal changes", "Metals' own adatoms at a B step (with a triangular microfacet) of metals' close-packed faces, in which the metal changes"], "substrate": "The cell has Al₉₆ and one adatom, in 11.28 × 13.23 Å at 90°, and is 25.3 Å high. It was cut from the fcc crystal (a = 3.990 Å in r²SCAN+rVV10), with close-packed rows along x, and its lowest 48 atoms are held. The slab is the vicinal (3 3 2) face, whose straight steps have no kinks and lie only five or six rows apart. The clean slab was relaxed in each semilocal method, also from one random shake, which found nothing lower by over 0.02 eV. No other reconstruction was tried, whatever the real face does.", "method": {"r²SCAN+rVV10": "Plane-wave PAW in the DFT code, with a cutoff of 450 eV (the middle of a smooth one), 3 × 3 k-points centred on Γ, Gaussian smearing of 0.15 eV extrapolated to zero, and a dipole correction. Sites and saddles were run without spin, unless a test of each found a lower magnetic state. Each site and saddle is converged to 0.03 eV/Å on DFT's own forces, and each saddle's DFT curvature along its path is negative or nearly zero, unless a doubt says otherwise. Forces had an SCF tolerance of 1e-6 eV an atom, which is looser than the default. Each energy had the default, and the program's search for lower electronic states.", "PBEsol": "Converged in the same way at its own lattice constant (+0.6%), with a cutoff of 420 eV. Its points began at r²SCAN+rVV10's, and it had no search of its own for other sites or paths.", "RPBE": "Converged in the same way at its own lattice constant (+1.9%), with a cutoff of 420 eV. Its points began at r²SCAN+rVV10's, and it had no search of its own for other sites or paths.", "search": "The learned potential PET-MAD-S v1.6.0, corrected to this case's 37 r²SCAN+rVV10 points, proposed the structures. From 19 unlike places it found 7 sites and traced 6 paths between sites, and 4 exchanges with one surface atom, of which DFT followed the lowest if it came within about 0.6 eV of the hops. Every energy here is DFT's, but which sites a saddle joins, and the stability of each point in other directions, rest on that corrected potential.", "left_out": "The energies have no zero-point or thermal part, and no spin–orbit coupling. The cell is neutral, and the surface has no defects but those named."}, "known_errors": ["Against 5 measured barriers along steps, r²SCAN+rVV10's median error is 35% (0.27 eV), and against 10 measured Ehrlich–Schwoebel barriers it is 0.15 eV (120% of their mean size), with 0.68 eV the worst. PBEsol's are 39% and 136%, and RPBE's 30% and 98%. Always guessing the median measured value would err by 18% and 0.05 eV (44%), so both miss our marks. It was noticed afterwards that one measured descent probably counts from a trap at the step's brink. Counted so, r²SCAN+rVV10's median error falls to 0.10 eV (85%), which still misses. Real steps have kinks, at which descent can be easier. On flat faces, mostly of metals, r²SCAN+rVV10's barriers have a median error of 26% against 87 measurements, which misses our mark of 20%.", "Against 26 measured adsorption energies of metal atoms, nearly all on metals, r²SCAN+rVV10's median error is 26% (0.53 eV; always guessing the measured median gives 15%), and it binds too strongly in 21. That misses our mark of 10%.", "A harder search from other starts, begun on another potential, was made for 7 random cases of this sort (1 slower one had not ended, and may do worse). It changed none of 27 barriers by over 0.03 eV, and 1 more had a value in only one of the searches. Rearranged structures are only met by chance, and it met one over 0.1 eV below the usual search's lowest in none of those cases.", "In 4 random cases at steps, one more layer with a finer k-mesh and more vacuum changed barriers by a mean of 0.02 eV (4% of their mean size) and at most 0.05 eV, and adsorption energies by a mean of 0.01 eV (1% or less of their mean size) and at most 0.01 eV. It changed one case's Ehrlich–Schwoebel barriers by more, from +0.09 to -0.06 eV by a hop, and from -0.07 to -0.16 by exchange. Wider terraces weren't tried. "], "meanings": "An adsorption energy is from the clean slab and the free atom, and is negative where the atom binds. The terrace's hop runs along the step, between the first and second rows behind the edge's own. A barrier for descending counts from the lowest site at the brink, or from the terrace's if the brink has none. An Ehrlich–Schwoebel barrier is the descent's saddle less that of the terrace's hop. In an exchange the adatom takes the place of an atom of the edge, and pushes it out to the step's foot. Exchange on the terrace and along the foot isn't covered, though on some (100) faces it is the terrace's easier move.", "energies_eV": {"barrier for hopping on the terrace": {"r²SCAN+rVV10": 0.1, "PBEsol": 0.081, "RPBE": 0.077}, "barrier for hopping along the step's foot": {"r²SCAN+rVV10": 0.456, "PBEsol": 0.407, "RPBE": 0.385}, "barrier for descending by a hop": {"r²SCAN+rVV10": 0.165, "PBEsol": 0.166, "RPBE": 0.106}, "barrier for descending by exchange": {"r²SCAN+rVV10": 0.045, "PBEsol": 0.004, "RPBE": 0.059}, "energy at the step's foot, from the terrace": {"r²SCAN+rVV10": -0.714, "PBEsol": -0.702, "RPBE": -0.593}, "adsorption energy at the step's foot": {"r²SCAN+rVV10": -3.468, "PBEsol": -3.538, "RPBE": -2.921}}, "agreement_between_methods": ["The barrier for hopping along the step's foot spans 0.071 eV among these 3 methods, or 17% of their mean size.", "The adsorption energy at the step's foot spans 0.617 eV among these 3 methods, or 19% of their mean size.", "Of descent by a hop and descent by exchange, descent by exchange is lower in r²SCAN+rVV10, PBEsol and RPBE.", "They agree on the sign of each energy that more than one of them gives."], "rates_per_second": {"about": "At 25, 100, 250 and 400 °C, for crossing one copy of that saddle from the site that its barrier counts from, by transition-state theory with no tunnelling or recrossing. Every method takes r²SCAN+rVV10's prefactors, which treat the adatom alone, on a held slab, as a quantum harmonic oscillator. The prefactors haven't been checked against measurements, and an error of 0.1 eV in a barrier changes a rate 49-fold at 25 °C and 5.6-fold at 400 °C.", "hopping on the terrace": {"prefactor": "3.7e12, 3.7e12, 3.7e12, 3.7e12 (from vibrations of 3.4, 4.5 and 6.5 THz at the site, and 4.3 and 6.3 THz across the saddle)", "note": "The barrier is under 3 kT from 25 °C in RPBE, and from 100 °C in PBEsol, and from 250 °C in r²SCAN+rVV10. The motion is then no longer by separate hops, and the rate is only a scale.", "r²SCAN+rVV10": "7.6e10, 1.7e11, 4.0e11, 6.5e11", "PBEsol": "1.6e11, 3.0e11, 6.1e11, 9.1e11", "RPBE": "1.9e11, 3.4e11, 6.7e11, 9.7e11", "fastest_over_slowest": "2.4, 2, 1.7, 1.5"}, "hopping along the step's foot": {"prefactor": "4.0e12, 4.0e12, 4.0e12, 4.0e12 (from vibrations of 4.5, 6.1 and 6.3 THz at the site, and 5.4 and 8.0 THz across the saddle)", "r²SCAN+rVV10": "7.8e4, 2.8e6, 1.6e8, 1.5e9", "PBEsol": "5.3e5, 1.3e7, 4.8e8, 3.6e9", "RPBE": "1.2e6, 2.5e7, 7.8e8, 5.2e9", "fastest_over_slowest": "16, 9.1, 4.8, 3.4"}, "descending by a hop": {"prefactor": "2.1e12, 2.1e12, 2.1e12, 2.1e12 (from vibrations of 3.6, 3.9 and 6.2 THz at the site, and 6.1 and 6.7 THz across the saddle)", "note": "The barrier is under 3 kT from 250 °C in RPBE, and from 400 °C in r²SCAN+rVV10 and PBEsol. The motion is then no longer by separate hops, and the rate is only a scale.", "r²SCAN+rVV10": "3.4e9, 1.2e10, 5.4e10, 1.2e11", "PBEsol": "3.2e9, 1.2e10, 5.3e10, 1.2e11", "RPBE": "3.3e10, 7.7e10, 2.0e11, 3.4e11", "fastest_over_slowest": "10, 6.5, 3.8, 2.8"}, "descending by exchange": {"prefactor": "3.7e12, 3.7e12, 3.7e12, 3.7e12 (assumed to be that for hopping on the terrace, so these rates may be tenfold off or more)", "note": "The barrier is under 3 kT from 25 °C in r²SCAN+rVV10, PBEsol and RPBE. The motion is then no longer by separate hops, and the rate is only a scale.", "r²SCAN+rVV10": "6.5e11, 9.1e11, 1.4e12, 1.7e12", "PBEsol": "3.2e12, 3.3e12, 3.4e12, 3.4e12", "RPBE": "3.7e11, 5.9e11, 9.9e11, 1.3e12", "fastest_over_slowest": "8.5, 5.5, 3.4, 2.6"}}, "sites_and_saddles_in_r²SCAN+rVV10": {"terrace site": {"nearest_neighbours_A": "2 Al at 2.64, 1 Al at 2.70", "distance_beyond_the_edge's_row_A": -4.14, "height_over_the_edge's_row_A": 2.06, "most_displaced_atom_of_the_slab": "Al, by 0.12 Å", "adatom's_Hirshfeld_moment_muB": 0.0, "change_in_the_work_function_eV": 0.07, "atoms_around_the_adatom_A": "Al 0.00 0.00 0.00; Al 1.52 -0.30 -2.14; Al -1.52 -0.30 -2.14; Al 0.00 2.13 -1.66; Al 0.00 -2.64 -2.52; Al 2.85 2.12 -1.69; Al -2.86 2.12 -1.69"}, "saddle on the terrace": {"energy_over_the_terrace_site_eV": 0.1, "nearest_neighbours_A": "2 Al at 2.65, 1 Al at 2.78", "distance_beyond_the_edge's_row_A": -3.3, "height_over_the_edge's_row_A": 2.12, "most_displaced_atom_of_the_slab": "Al, by 0.13 Å", "adatom's_Hirshfeld_moment_muB": 0.0, "change_in_the_work_function_eV": 0.1, "adatom's_rough_share_of_the_motion_along_the_path": 0.73, "atoms_around_the_adatom_A": "Al 0.00 0.00 0.00; Al 0.32 -1.17 -2.35; Al -1.22 1.36 -1.92; Al 1.70 1.25 -1.82; Al -2.50 -1.08 -2.24; Al 0.27 3.65 -1.50; Al 3.14 -1.11 -2.31"}, "site at the brink": {"energy_over_the_terrace_site_eV": 0.132, "nearest_neighbours_A": "2 Al at 2.66, 1 Al at 2.70", "distance_beyond_the_edge's_row_A": -0.64, "height_over_the_edge's_row_A": 2.12, "most_displaced_atom_of_the_slab": "Al, by 0.12 Å", "adatom's_Hirshfeld_moment_muB": 0.0, "change_in_the_work_function_eV": 0.15, "atoms_around_the_adatom_A": "Al 0.00 0.00 0.00; Al 1.50 1.05 -1.94; Al -1.50 1.05 -1.93; Al -0.01 -1.37 -2.33; Al 2.83 -1.35 -2.37; Al -2.85 -1.35 -2.37"}, "saddle of the descent by a hop": {"energy_over_the_terrace_site_eV": 0.296, "nearest_neighbours_A": "2 Al at 2.56", "distance_beyond_the_edge's_row_A": 0.83, "height_over_the_edge's_row_A": 1.8, "most_displaced_atom_of_the_slab": "Al, by 0.29 Å", "adatom's_Hirshfeld_moment_muB": 0.0, "change_in_the_work_function_eV": 0.06, "adatom's_rough_share_of_the_motion_along_the_path": 0.96, "atoms_around_the_adatom_A": "Al 0.00 0.00 0.00; Al -1.70 -0.47 -1.86; Al 1.70 -0.47 -1.86; Al 0.00 -2.70 -2.21; Al 0.00 0.86 -3.71; Al -2.87 -2.88 -2.34; Al 2.86 -2.88 -2.34"}, "saddle of the descent by exchange": {"energy_over_the_terrace_site_eV": 0.176, "nearest_neighbours_A": "1 Al at 2.58, 1 Al at 2.60, 1 Al at 2.82, 1 Al at 2.87", "distance_beyond_the_edge's_row_A": -0.85, "height_over_the_edge's_row_A": 1.72, "most_displaced_atom_of_the_slab": "Al, by 0.80 Å", "adatom's_Hirshfeld_moment_muB": 0.0, "change_in_the_work_function_eV": 0.06, "adatom's_rough_share_of_the_motion_along_the_path": 0.25, "atoms_around_the_adatom_A": "Al 0.00 0.00 0.00; Al -0.75 1.90 -1.58; Al 1.02 -1.36 -1.97; Al -1.86 -1.09 -1.81; Al 2.21 1.07 -1.50; Al -0.52 0.14 -3.96; Al -3.45 1.26 -1.59"}, "site at the step's foot": {"energy_over_the_terrace_site_eV": -0.714, "nearest_neighbours_A": "1 Al at 2.70, 2 Al at 2.72, 1 Al at 2.74, 1 Al at 2.75", "distance_beyond_the_edge's_row_A": 2.38, "height_over_the_edge's_row_A": -0.09, "most_displaced_atom_of_the_slab": "Al, by 0.17 Å", "adatom's_Hirshfeld_moment_muB": 0.0, "change_in_the_work_function_eV": 0.04, "atoms_around_the_adatom_A": "Al 0.00 0.00 0.00; Al 0.00 -1.05 -2.48; Al 1.45 -2.28 -0.31; Al -1.46 -2.28 -0.31; Al 1.43 1.39 -1.88; Al -1.43 1.39 -1.88; Al 2.85 -0.98 -2.38; Al -2.85 -0.98 -2.38; Al 0.00 3.80 -1.57"}, "saddle along the step's foot": {"energy_over_the_terrace_site_eV": -0.258, "nearest_neighbours_A": "1 Al at 2.55, 1 Al at 2.56, 2 Al at 2.89", "distance_beyond_the_edge's_row_A": 2.38, "height_over_the_edge's_row_A": -0.09, "most_displaced_atom_of_the_slab": "Al, by 0.21 Å", "adatom's_Hirshfeld_moment_muB": 0.0, "change_in_the_work_function_eV": 0.01, "adatom's_rough_share_of_the_motion_along_the_path": 0.9, "atoms_around_the_adatom_A": "Al 0.00 0.00 0.00; Al 0.00 -2.54 -0.22; Al 0.00 1.52 -2.06; Al -1.42 -1.00 -2.31; Al 1.42 -1.00 -2.31; Al 2.83 1.41 -1.97; Al -2.83 1.41 -1.97; Al 2.85 -2.38 -0.31; Al -2.85 -2.38 -0.31"}}, "clean_surface": {"work_function_eV": {"r²SCAN+rVV10": 4.13, "PBEsol": 4.11, "RPBE": 3.99}}, "free_atom": {"moment_muB": {"r²SCAN+rVV10": 1.0, "PBEsol": 1.0, "RPBE": 1.0}}, "run_times": ["r²SCAN+rVV10 relaxation of a bulk metal in the DFT code (1 atoms): 7 s on 8 vCPUs (AMD EPYC).", "r²SCAN+rVV10 relaxation of a clean slab (96 atoms): 130 s on 16 vCPUs (AMD EPYC).", "search for sites and paths on the learned potential PET-MAD-S v1.6.0 (97 atoms): 410 s on 8 vCPUs (AMD EPYC).", "r²SCAN+rVV10 single points that steer the search in the DFT code, 5 runs (97 atoms): 42 to 172 s each on 16 vCPUs (AMD EPYC, Intel Xeon).", "search for sites and paths on the learned potential PET-MAD-S v1.6.0, corrected to the DFT points so far, 4 runs (97 atoms): 476 to 807 s each on 8 vCPUs (AMD EPYC, Intel Xeon).", "r²SCAN+rVV10 points that settle a minimum, and its search for lower states, in the DFT code, 6 runs (97 atoms): 114 to 538 s each on 16 vCPUs (AMD EPYC, Intel Xeon).", "r²SCAN+rVV10 points that settle a saddle, and its search for lower states, in the DFT code, 4 runs (97 atoms): 146 to 427 s each on 16 vCPUs (AMD EPYC, Intel Xeon, Intel Xeon Platinum 8375C).", "r²SCAN+rVV10 single point of a clean slab, with the search for lower states, in the DFT code (96 atoms): 420 s on 16 vCPUs (Intel Xeon Platinum 8488C).", "r²SCAN+rVV10 states of a free atom in the DFT code (1 atoms): 222 s on 8 vCPUs (AMD EPYC).", "r²SCAN+rVV10 single points for the adatom's vibrations in the DFT code, 6 runs (97 atoms): 91 to 389 s each on 16 vCPUs (AMD EPYC, Intel Xeon, Intel Xeon 6975P-C, Intel Xeon Platinum 8488C).", "PBEsol relaxation of a bulk metal in the DFT code (1 atoms): 5 s on 8 vCPUs (AMD EPYC).", "PBEsol relaxation of a clean slab, 2 runs (96 atoms): 25 to 84 s each on 16 vCPUs (AMD EPYC).", "PBEsol single point of a clean slab, with the search for lower states, in the DFT code (96 atoms): 185 s on 16 vCPUs (Intel Xeon 6975P-C).", "PBEsol states of a free atom in the DFT code (1 atoms): 65 s on 8 vCPUs (AMD EPYC).", "PBEsol points that settle a minimum, and its search for lower states, in the DFT code, 3 runs (97 atoms): 126 to 335 s each on 16 vCPUs (Intel Xeon 6975P-C, Intel Xeon Platinum 8259CL).", "PBEsol points that settle a saddle, and its search for lower states, in the DFT code, 4 runs (97 atoms): 162 to 264 s each on 16 vCPUs (AMD EPYC 9755, Intel Xeon 6975P-C).", "RPBE relaxation of a bulk metal in the DFT code (1 atoms): 6 s on 8 vCPUs (AMD EPYC).", "RPBE relaxation of a clean slab, 2 runs (96 atoms): 47 to 169 s each on 16 vCPUs (Intel Xeon, Intel Xeon 6975P-C).", "RPBE single point of a clean slab, with the search for lower states, in the DFT code (96 atoms): 133 s on 16 vCPUs (AMD EPYC).", "RPBE states of a free atom in the DFT code (1 atoms): 41 s on 8 vCPUs (AMD EPYC).", "RPBE points that settle a minimum, and its search for lower states, in the DFT code, 3 runs (97 atoms): 158 to 220 s each on 16 vCPUs (AMD EPYC 9755, Intel Xeon).", "RPBE points that settle a saddle, and its search for lower states, in the DFT code, 4 runs (97 atoms): 90 to 215 s each on 16 vCPUs (AMD EPYC, Intel Xeon 6975P-C)."]}